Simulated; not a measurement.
{"step": "CHCHCHCHC* → CHCHCHC* + CH*", "face": "IrAl(110)", "about": "Part of a network of reactions for the thermal atomic layer deposition of IrAl on itself. The slab was cut from the crystal at rev-vdW-DF2's lattice (a = 3.006 Å), and is 6.5 Å thick, with its lowest 50% of atoms held and Al and Ir outermost. In rev-vdW-DF2 it had the lowest surface energy, by only 1 to 3%, of 8 endings of 5 low-index faces that aren't polar, each in its smallest cell, at chemical potentials midway between those of the film's equilibria with its two neighbouring solids. In rev-vdW-DF2's tests of this slab with Cl, CO and an adatom, a finer k-mesh than the energies' moved an energy of adsorption by up to 0.04 eV (2.2%), a wider cell (where the site was the same) by 0.02 eV (1.0%), and more held layers by 0.08 eV (4.1%), where the percentages are of those energies' mean size.", "method": "Plane-wave PAW DFT in our DFT code. rev-vdW-DF2 made the structures and vibrations, from starts that learned potentials proposed, and r²SCAN+rVV10, optB88-vdW and RPBE are single points on those structures. optB88-vdW is close kin to rev-vdW-DF2, so their agreement shows little, and RPBE has no dispersion, so it binds large fragments too weakly. A star marks what is adsorbed. Each fragment is alone in its cell on a clean face, where a film that grows is crowded and rough. Energies are electronic, with no zero-point energy unless they say so. The slab is Al32Ir32, with its lowest 32 atoms held, in a cell of 1.02 nm² by 25 Å, with a dipole correction. Its k-mesh is 2×2 shifted for structures and 3×3 for energies, which are extrapolated from a Gaussian smearing of 0.2 eV. Each energy had a search for lower electronic states. rev-vdW-DF2's also tested for a magnet, and the other methods have spin only where it found one. Wavenumbers are with the slab held still, so by the reduced mass the stretch of a bond to one of its atoms is too low, by up to about half where that atom is much the lighter. Reactants and products are each at their lowest found, and apart, from runs that aren't among those timed here. Atoms count as bonded within 1.22 times the sum of their covalent radii plus 0.1 Å, and hollows of different stacking aren't told apart.", "search": "The learned potential PET-MAD began 18 scans and 40 guesses with the bonds half made, and refined the lowest, which it also tried at 24 other places. Another learned potential climbed from 32 copies of the lowest tops. DFT tried 3 of the lowest paths, and a lower one may exist. Moves between sites and conformers are taken to be faster than the step. One calculator jumped between all these structures, which is the likely cause of any warning on its trajectory's energy.", "known_errors": ["Against 15 barriers of small molecules on Ru, Rh, Ir and NiAl, derived from measurements (three are those of functionals that match molecular beams, one of them RPBE), the mean absolute error was 0.41 eV (46% of the mean size) in rev-vdW-DF2, 0.50 (55%) in r²SCAN+rVV10, 0.35 (39%) in optB88-vdW and 0.16 (18%) in RPBE. On average rev-vdW-DF2 put the 7 from the gas 0.56 eV (77%) too low, the 5 splittings on the surface 0.29 eV (31%) too low and the 3 recombinations 0.28 eV (22%) too high. In rev-vdW-DF2, 29 differences between them of over 0.2 eV (0.87 on average) were 58% off, and 86% had the right sign. So rev-vdW-DF2 missed our pass mark (0.2 eV and 25%, with differences under 50% off and 85% right in sign). RPBE met it. Trends between faces are barely tested. No measured case had a halogen, a precursor or a large ligand, or was on Mo or a silicide.", "A random 162 steps were searched again on PET-MAD alone, about three times as hard and from another seed. In rev-vdW-DF2 its top was over 0.1 eV lower (about 14% of a typical barrier) in 24, and that much higher in 11. Only 10 of the lower ones were converged saddles that lead to the products, and those were at most 0.5 eV lower.", "As a test of the program alone, VASP made r²SCAN+rVV10 single points on the same structures for 1099 steps of smaller fragments without spin. Its barriers differed from our DFT code's by a mean 0.004 eV (0.6% of their mean size), and by at most 0.03."], "outcome": "The top is a saddle that was converged on DFT's forces, with a negative curvature along its mode. DFT relaxations from its two sides gave the structures before and after it. Those could stop at 0.05 eV/Å, so either may be a shelf and no true minimum.", "top_above_the_reactants_eV": {"rev-vdW-DF2": 1.12, "r²SCAN+rVV10": 1.23, "optB88-vdW": 1.09, "RPBE": 1.12, "range": "0.14 eV, 12% of their mean size (0.14 eV without RPBE)"}, "reaction_energy_eV": {"rev-vdW-DF2": 0.3, "r²SCAN+rVV10": 0.28, "optB88-vdW": 0.34, "RPBE": 0.11, "range": "0.23 eV, 89% of their mean size (0.06 eV without RPBE)", "signs": "agree"}, "rates": {"about": "By transition-state theory, at kT/h over the highest in free energy of the top and the two sides, with no tunnelling, diffusion or count of equivalent paths. Where two fragments meet, a constant is per site, and is to be multiplied by both coverages. The adsorbate's atoms vibrate harmonically on a rigid slab, with imaginary modes and those under 50 cm⁻¹ raised to that, which understates the entropy of what is loosely bound.", "°C": [200, 300, 400], "forward": {"rev-vdW-DF2_zero_point_change_to_the_top_eV": -0.09, "rev-vdW-DF2_prefactor_over_the_top_at_300_°C_per_s": "1.1e+13", "log10_rate_constant_per_s": {"rev-vdW-DF2": [1.9, 3.9, 5.4], "r²SCAN+rVV10": [0.8, 3.0, 4.6], "optB88-vdW": [2.3, 4.2, 5.6], "RPBE": [2.0, 4.0, 5.4], "range": [1.5, 1.2, 1.0], "range_without_RPBE": [1.5, 1.2, 1.0]}}, "backward": {"rev-vdW-DF2_zero_point_change_to_the_top_eV": 0.0, "rev-vdW-DF2_prefactor_over_the_top_at_300_°C_per_s": "1.2e+12", "log10_rate_constant_per_s": {"rev-vdW-DF2": [3.3, 4.8, 5.9], "r²SCAN+rVV10": [1.9, 3.7, 4.9], "optB88-vdW": [4.0, 5.4, 6.4], "RPBE": [1.3, 3.2, 4.5], "range": [2.7, 2.2, 1.9], "range_without_RPBE": [2.1, 1.7, 1.5]}}}, "in_rev-vdW-DF2": {"apart": {"CHCHCHCHC*": "C to 1 Al and 2 Ir; C to 1 Ir (×2); C to 1 Al; C to 1 Al and 1 Ir", "CH*": "C to 2 Ir", "CHCHCHC*": "C to 1 Al and 2 Ir; C to 1 Al and 1 Ir"}, "along_the_path": {"before": {"eV_against_the_top_on_the_structures_mesh": -1.08, "parting_C6–C8_Å": 1.46, "bonded": "C to 1 Al and 2 Ir (×2); C to 1 Ir"}, "top": {"eV_against_the_top_on_the_structures_mesh": 0.0, "parting_C6–C8_Å": 2.07, "bonded": "C to 1 Al and 2 Ir (×2); C to 1 Ir"}, "after": {"eV_against_the_top_on_the_structures_mesh": -0.41, "parting_C6–C8_Å": 2.9, "bonded": "C to 1 Al and 2 Ir (×2); C to 1 Ir; C to 1 Al and 1 Ir"}}, "at_the_top": {"bonds_to_the_slab_Å": {"C1–Al(s)": [1.97], "C1–Ir(s)": [2.05, 2.19], "C6–Ir(s)": [2.07], "C8–Al(s)": [1.99], "C8–Ir(s)": [2.05, 2.21]}, "own_bonds_Å": {"C1–C2": 1.41, "C2–H3": 1.09, "C2–C4": 1.39, "C4–H5": 1.09, "C4–C6": 1.41, "C6–H7": 1.1, "C8–H9": 1.09}, "bader_charge_e": -1.79, "bader_charges_e": {"C1": -0.86, "C2": -0.01, "H3": 0.05, "C4": -0.02, "H5": 0.03, "C6": -0.2, "H7": 0.02, "C8": -0.9, "H9": 0.09}, "work_function_eV": {"clean": 5.22, "with_it": 4.58}, "d_band_centre_of_the_bonded_atoms_when_clean_eV": -1.69, "largest_move_of_a_slab_atom_Å": 0.32, "wavenumbers_cm-1": "371i 137 212 275 337 396 414 432 519 563 581 603 726 785 835 882 899 1065 1104 1162 1241 1407 1420 2985 3048 3056 3074", "structure_Å": "C1 0.00 0.00 1.15; C2 0.33 -0.17 2.51; H3 -0.38 -0.65 3.19; C4 1.58 0.26 2.93; H5 1.92 0.16 3.96; C6 2.41 0.84 1.95; H7 3.43 1.11 2.24; C8 1.88 2.69 1.20; H9 1.74 2.91 2.26; Al(s) -1.26 1.03 0.05; Ir(s) 1.67 0.84 0.01; Ir(s) -0.08 -1.56 -0.18; Al(s) 0.45 3.44 0.03; Ir(s) 3.29 3.25 -0.18"}}, "run_times": ["a search for a fragment's poses with the learned potential PET-MAD (73 atoms): 374 s on 16 vCPUs (AMD EPYC).", "a search for a step's saddles with the learned potential PET-MAD (73 atoms): 260 s on 16 vCPUs (AMD EPYC).", "rev-vdW-DF2 search for a saddle and its ends in our DFT code, with the learned potential PET-MAD choosing the steps, 2 runs (73 atoms): 325 to 585 s each on 16 vCPUs (AMD EPYC, Intel Xeon).", "rev-vdW-DF2 relaxation of a slab in our DFT code (64 atoms): 18 s on 16 vCPUs (AMD EPYC).", "rev-vdW-DF2 single point on a slab in our DFT code, with a search for lower electronic states, 3 runs (64 to 73 atoms): 13 to 295 s each on 16 vCPUs (AMD EPYC).", "r²SCAN+rVV10 single point on a slab in our DFT code, with a search for lower electronic states, 2 runs (64 to 73 atoms): 79 to 184 s each on 16 vCPUs (AMD EPYC).", "optB88-vdW single point on a slab in our DFT code, with a search for lower electronic states, 2 runs (64 to 73 atoms): 30 to 95 s each on 16 vCPUs (AMD EPYC).", "RPBE single point on a slab in our DFT code, with a search for lower electronic states, 2 runs (64 to 73 atoms): 19 to 36 s each on 16 vCPUs (AMD EPYC).", "searches for saddles and their ends with a learned potential, and not DFT (73 atoms): 9 s on one shared H100.", "rev-vdW-DF2 force constants of an adsorbate by finite differences in our DFT code, 2 runs (73 atoms): 238 to 346 s each on 16 vCPUs (AMD EPYC)."]}